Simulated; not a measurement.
{"film": "amorphous InGaZnO₄ of low density (5.53 g/cm³)", "defect": "one or two trapped holes", "series": "Trapped holes in amorphous InGaZnO₄ of low density (5.53 g/cm³), from site to site", "method": "Plane-wave PAW DFT in our DFT code, at the one k-point (¼, ¼, ¼) and at the film's own fixed lattice. r²SCAN found the structures, with the middle of a smooth cutoff at 330 eV in the searches and then at 540 eV. HSE06, DD-PBE0 and HISS are single points at those structures, at 510 eV. DD-PBE0 has 1/ε∞ = 0.292 of exact exchange, by the film's calculated ε∞, and HISS is a double range-separated hybrid. An even number of electrons was relaxed without spin, and then tested for a lower magnetic state in r²SCAN, but not in the hybrids. \"HSE06, relaxed\" is no single point, but has each structure converged again in HSE06. At each charge DFT relaxed starting structures about the site. Where a first round of those gave a form of the wanted sort, with an even number of electrons, a learned potential proposed more. The lowest form of that sort was taken, which needn't be the lowest in the cell. Where hops were searched, it then settled, step by step, into any lower minimum that it reaches with its charge kept, either over less than 0.2 eV or, if that minimum is no hop away, by a way no higher than its lowest hop. The film wasn't annealed about it. No atom comes or goes, and charge 0 is the perfect film. At +2 two O are bonded, as a peroxide. The first starts lay within about 3.5 Å of the chosen O, and were followed wherever they relaxed to. At +1 one hole is trapped, within 4.2 Å of the chosen O, and may lie on other atoms. A single hole counts as trapped if two atoms have at least 0.45 of its spin in r²SCAN, by Hirshfeld's moments. r²SCAN tends to spread a hole, and to distort the film too little about it. It may find none where a hybrid would, and the hybrids' single points may bind one too weakly. That, or a missed form, would make the correlation energy U too low. So a hole was also relaxed in HSE06 directly, with the metals pushed back from one O near the defect, and the spin set there. It began from r²SCAN's lowest minimum, or from the form with no hole, and r²SCAN's starts may include its result. In \"HSE06, relaxed\", levels and comparisons between sites take the lower of the two forms, unless that hole went over 4.2 Å away. Where it's over 0.1 eV the lower, those comparisons leave out the other methods' values that involve this charge, as a film's means always do. They leave out those values in every method where HSE06's hole didn't stay at the defect, and r²SCAN's lies over 0.2 eV above one that spread or went elsewhere. A formation energy has the Fermi level at the same method's conduction edge and has Kumagai and Oba's correction for a charge's images. A level (q/q′) is the Fermi level at which those charges' lowest forms tie. Unless they say otherwise, levels are counted from the same method's conduction edge in the perfect cell, with its atoms at rest, so a positive one is in the band. The valence edge is that cell's highest filled level, and a level under it means that the holes would rather be in the band. Two charges' forms may lie at different places, and what is calculated from both then includes the energy of that move. The edges are from a 2×2×2 mesh through Γ. Electrons that spread over more than a quarter of the atoms are the band's, and give no value. Atoms' charges and spins, lengths and harmonic wavenumbers are r²SCAN's, the last with all but the defect's own atoms held. A free energy adds the ideal gases, those atoms' modes and an O₂'s spin states, less the chosen O's three modes for each O of the film that those atoms include or replace, and no other change in the film's vibrations or edges. To see whether the glass itself had relaxed, each of r²SCAN's forms was undone and relaxed, which can miss a gain. A form one hop away wasn't, and may include one. It's the end of a hop that was recorded, and others may end lower. In, Ga and Zn count as bonded to O, F or N within 2.65, 2.35 and 2.5 Å, and to Cl within 0.35 more. Two anions are bonded within 2.1 Å, or 2.3 with Cl. A metal's count of O leaves out an added O₂. Its bond to O is broken or made if it passes that length by 0.15 Å on both sides. Coordinates are in Å from the middle of the defect's anions, or from the O that has most of a lone hole, as are a form's distances to the chosen site and to other forms. The film's change leaves out any atom that is added or taken out, with its bonds.", "film's_making": "The film is modelled by 8 cubic, periodic and stoichiometric cells of 168 atoms, with no surface and no hydrogen of their own. A learned potential cooled each from a melt, at 10 K/ps from 1,900 to 700 K, in a swollen box that it then released, which left it less dense, with wider voids. r²SCAN relaxed the cells to zero pressure, though a cube keeps a shear stress of about 1 GPa, and aged them: it put a vacancy (neutral, and +2) or a proton at each O, or a hydride beside each metal atom, relaxed, undid that and relaxed again, and kept any form that was over 0.04 eV lower with no O–O or metal–metal bond. A wider search can still find lower ones. A sputtered or ALD film isn't made so, and its structure may differ.", "known_errors": "At 30 sites of ten such defects in three compositions, r²SCAN's search was repeated with up to twice the starts and other random shakes. Of their 55 forms, 51 kept their energy within 0.05 eV. The other four differed by 0.3 to 0.5 eV (20 to 35% of r²SCAN's mean gap), two each way, so a search can miss a lower form. In cells four times as large, relaxed again in r²SCAN at the lower cutoff and with no new search, 55 formation energies moved by 0.13 eV, and 39 levels by 0.12 (root mean squares; both about 9% of that gap). Those of charged added O, of two holes and of two trapped electrons moved by up to 0.5. One lone hole spread further there. At the same structures, 16 r²SCAN levels differed in VASP by 0.04 eV, and 47 formation energies by 0.08 (root mean squares; 3 and 6% of that gap). From each method's conduction edge, 27 two-electron levels of added O, and of N, F or Cl in an O's place, lay on average 0.60 eV higher in r²SCAN than in the RPA with G₀W₀'s edge, and 0.42 higher in HSE06 (20 and 14% of G₀W₀'s gap). DD-PBE0's and HISS's differed from the RPA's by 2 and 4% of it (root mean squares).", "lab_check": "No energy or level of this defect in an amorphous film was compared with a measurement, so those and their trends with composition are unchecked. We found no sound measured energy of a peroxide of In, Ga or Zn. In crystals, the enthalpies of making Li₂O₂, SrO₂ and BaO₂ from their metals' oxides and O₂ were compared with measured ones, at 298 K and with r²SCAN's harmonic modes. HSE06's were too high by 0.29 eV for each added O (a root mean square; 49% of their size), which misses our bar of 0.2 eV, DD-PBE0's by 49%, HISS's by 41% and r²SCAN's by 27%. HSE06's changes between metals were off by 17% of the measured changes, within our bar of 50%. In crystalline β-Ga₂O₃ a spin resonance is put down to a hole that traps itself on one O, though that is disputed. r²SCAN's search found none there, which is a miss. HSE06's direct relaxation was added after that, and so doesn't count, but traps one, with its level 0.14 eV (3% of the gap) over the valence edge. HSE06's gap of amorphous InGaZnO₄ is 21% under measured ones, and DD-PBE0's and HISS's are 8 to 9% over.", "cell": {"atoms": "In24 Ga24 Zn24 O96", "side_Å": 13.16, "film's_density_g/cm³": 5.53}, "site": "cell 4, site 155, an O that was chosen for having the largest share of its cell's highest filled level in r²SCAN", "that_O_in_the_perfect_film": {"its_metals_(and_how_many_O_each_has)": "Ga at 1.82 Å (4 O), Zn at 2.03 Å (5 O), In at 2.05 Å (5 O)", "Bader_charge_e": -1.31, "electron's_potential_energy_over_the_mean_at_O_eV": 0.57, "atoms_within_3.5_Å_of_it_xyz": "O 0.00 0.00 0.00; Ga -1.43 -1.01 -0.49; Zn 1.91 -0.45 -0.52; In 0.23 1.79 0.97; Zn -0.82 -0.88 2.31; O 2.19 1.61 0.26; O -1.61 -2.01 1.04; O 1.83 0.31 -2.30; O 0.14 0.87 2.85; O -3.03 0.02 -0.65; O 2.14 -2.25 0.03; O -2.00 2.18 1.08; O -1.36 -2.23 -1.81; Zn 2.17 2.09 -1.61"}, "cell's_gap_eV": {"r²SCAN": 1.46, "HSE06": 2.6, "DD-PBE0": 3.71, "HISS": 3.5, "HSE06, relaxed": 2.68}, "calculated_static_permittivity_in_the_correction": 11.0, "charges": [{"charge": "+2", "starting_structures": "44, of which 4 shared their charge with a band, or had no bond to hold it", "it_is": "a peroxide ion", "bonds": ["O–O at 1.491 Å"], "its_anions": [{"atom": "O", "its_metals_(and_how_many_O_each_has)": "Ga at 1.88 Å (4 O)", "Bader_charge_e": -0.67}, {"atom": "O", "its_metals_(and_how_many_O_each_has)": "Ga at 1.98 Å (4 O), Zn at 2.12 Å (4 O), Zn at 2.28 Å (5 O)", "Bader_charge_e": -0.73}], "from_the_chosen_site_Å": 4.74, "film's_change": {"furthest_move": "O by 1.61 Å", "move_over_0.5_Å": "9 O, 1 Ga, 4 Zn and 1 In", "bonds_broken": "2 In–O, 2 Ga–O and 4 Zn–O", "bonds_made": "3 Ga–O and 4 Zn–O"}, "atoms_within_3.5_Å_xyz": "O -0.49 -0.37 0.43; O 0.49 0.37 -0.43; Ga -1.34 0.74 1.68; Zn 1.30 -1.41 -1.25; Ga 1.13 2.01 0.48; Zn -0.56 1.85 -1.80; O -0.58 2.38 1.21; O 0.60 -2.89 -0.24; O -2.41 1.10 -1.61; Ga -1.26 -2.98 -0.12; O -1.75 -2.18 -1.70; O 0.97 2.97 -1.08; O -0.74 0.12 3.33; O 2.93 -1.55 1.03", "its_own_atoms'_wavenumbers_cm⁻¹": [864, 562, 449, 290, 251, 144], "formation_energy_eV": {"r²SCAN": 2.63, "HSE06": 3.06, "DD-PBE0": 4.07, "HISS": 4.16, "HSE06, relaxed": 3.11}, "of_which_the_images'_correction_in_r²SCAN_eV": 0.45}, {"charge": "+1", "starting_structures": "12, of which 11 spread the hole over many atoms and 1 trapped their charge on other atoms", "no_form_in_r²SCAN": "r²SCAN found none here.", "the_hole_as_it_relaxed_in_HSE06_directly,_with_that_method's_lengths_and_spins": {"atoms_with_at_least_0.1_of_the_hole's_spin": [{"atom": "O", "its_metals_(and_how_many_O_each_has)": "Ga at 1.84 Å (4 O), Zn at 2.00 Å (5 O), Zn at 2.05 Å (4 O)", "spin": 0.51}, {"atom": "O", "its_metals_(and_how_many_O_each_has)": "Ga at 1.85 Å (4 O), In at 2.12 Å (5 O), Zn at 2.17 Å (5 O)", "spin": 0.39, "from_the_first_Å": 2.4}], "from_the_chosen_site_Å": 2.81, "from_the_other_charges'_forms_Å": {"+2": 6.7}, "film's_change": {"furthest_move": "O by 0.52 Å", "move_over_0.5_Å": "1 O"}, "formation_energy_eV": {"HSE06, relaxed": 2.39}}}], "levels_from_the_conduction_edge_eV": {"(+2/0)": {"r²SCAN": -1.31, "HSE06": -1.53, "DD-PBE0": -2.03, "HISS": -2.08, "HSE06, relaxed": -1.56}, "(+2/+1)": {"HSE06, relaxed": -0.72}, "(+1/0)": {"HSE06, relaxed": -2.39}}, "those_levels_over_the_valence_edge_eV": {"(+2/0)": {"r²SCAN": 0.15, "HSE06": 1.07, "DD-PBE0": 1.68, "HISS": 1.42, "HSE06, relaxed": 1.12}, "(+2/+1)": {"HSE06, relaxed": 1.95}, "(+1/0)": {"HSE06, relaxed": 0.29}}, "correlation_energy_U,_the_second_electron's_level_less_the_first's_eV": {"HSE06, relaxed": -1.67}, "note_on_the_runs": "A run of rough relaxations has up to four, with the time of all and the steps of the longest.", "run_times": ["rough r²SCAN relaxations of a search, in our DFT code, 30 runs (168 atoms): 176 to 1,218 s each on 4 vCPUs (AMD EPYC, Intel Xeon).", "relaxations with a learned potential, and not DFT (168 atoms): 7 s on one shared H100.", "r²SCAN relaxation and single point, in our DFT code, 3 runs (168 atoms): 270 to 667 s each on 8 vCPUs (AMD EPYC, Intel Xeon).", "single points in HSE06, DD-PBE0, HISS, with the search for lower states, in our DFT code (168 atoms): 58 s on one H100.", "HSE06 relaxation and single point, in our DFT code, 2 runs (168 atoms): 25 to 82 s each on one H100.", "r²SCAN force constants by finite differences, in our DFT code, 2 runs (168 atoms): 554 to 1,717 s each on 8 vCPUs (Intel Xeon).", "rough r²SCAN relaxations of a search, in our DFT code, 2 runs (168 atoms): 70 to 324 s each on 8 vCPUs (AMD EPYC).", "single points in HSE06, DD-PBE0, HISS, with the search for lower states, in our DFT code (168 atoms): 48 s on one H200.", "HSE06 relaxation and single point, in our DFT code (168 atoms): 26 s on one H200.", "single points in r²SCAN, HSE06, DD-PBE0, HISS, with the search for lower states, in our DFT code (168 atoms): 142 s on one H200.", "single points in HSE06, with the search for lower states, in our DFT code (168 atoms): 42 s on one H200."]}